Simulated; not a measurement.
{"formula": "Na4Fe2O5", "space_group": "P2_1/c", "property": "magnetocrystalline anisotropy and orbital moments", "method": {"name": "r²SCAN with spin–orbit coupling, in the projected form, by second variation, without the spins' canting", "program": "dft", "known_error": "On insulators with first-row d³ or high-spin d⁵ ions in our tests, it missed the measured anisotropy by up to 0.35 meV per magnetic atom. On eight of those in the DFT code, second variation missed by up to 0.13 meV, which was half of that crystal's measured value, and gave the wrong sign for one with a tiny anisotropy. r²SCAN has no unique form for spins that can tilt. On 60 random magnets with small cells, in the DFT code but with older PAW data and coarser k-meshes, the spin–orbit part in its multicollinear form, which we trust less, differed from the projected form's by a median of 21%, and had the other sign for 6."}, "notes": ["The anisotropy is for 0 K, and includes the dipolar energy. We haven't tested the orbital moments against measurements.", "The remaining notes are on the crystal's structure and ground state.", "In our tests on oxides, the gap in r²SCAN with a U missed measured ones by 0.5 eV on average, and was about as often too wide as too narrow.", "r²SCAN+U can choose the wrong magnetic order, or give one to a crystal that really has none."], "caution": "Some of these results are doubtful; see the notes after them.", "structure": {"cell": {"a": 9.084, "b": 5.669, "c": 12.959, "beta": 118.18}, "sites": [["Na", "4e", 0.1064, 0.1142, 0.1239], ["Na", "4e", 0.2006, 0.5924, 0.0382], ["Na", "4e", 0.3038, 0.0732, 0.9647], ["Na", "4e", 0.3717, 0.6196, 0.8669], ["Fe", "4e", 0.0416, 0.6144, 0.1987], ["Fe", "4e", 0.4557, 0.1589, 0.797], ["O", "4e", 0.0513, 0.2398, 0.9447], ["O", "4e", 0.0807, 0.6697, 0.8213], ["O", "4e", 0.2573, 0.5123, 0.241], ["O", "4e", 0.3903, 0.0645, 0.2025], ["O", "4e", 0.4676, 0.7396, 0.0519]], "relaxed_in": "r²SCAN+U (U = 2.5 eV on Fe)", "starting_structure": "a measured one from the Crystallography Open Database"}, "values": {"anisotropy_constant_MJ_per_m3": 0.069, "anisotropy_energy_meV_per_magnetic_atom": 0.032, "easy_axis": "[1 0 0.31]", "hard_axis": "[0.05 0 1]", "direction_is_clear_of_the_known_error": false, "orbital_moments_μB": {"spins along [1 0 0.31]": {"Fe1": 0.016, "Fe2": 0.016, "O1": 0.002, "O5": 0.003}, "spins along b": {"Fe1": 0.017, "Fe2": 0.016, "O1": 0.002, "O5": 0.003}}}, "ground_state": {"method": "r²SCAN+U", "program": "dft", "energy_above_hull_meV_per_atom": 9, "magnetic_order": "antiferromagnetic"}, "notes_on_the_results": {"notes": ["In the calculated order, spins are opposed in all of the Fe2–Fe2 pairs at 3.33 Å and in all of the Fe1–Fe1 pairs at 3.36 Å. An element's sites are numbered as they come in the structure. The real crystal's pattern can be another.", "Spin–orbit coupling is added to the collinear state by second variation. In r²SCAN the spin moments within atomic spheres are Fe1 ±3.50, Fe2 ±3.50, O1 ±0.24, O5 ±0.25 μB. This calculation leaves out the U, so its moments and gap differ from the ground state's. Without spin–orbit coupling, and on a rough k-mesh, the gap is about 2.3 eV.", "The easiest direction comes out as [1 0 0.31]. Spins along b cost 0.0317 meV per magnetic atom more, and along [0.05 0 1], the hardest, 0.0384. The barrier between the first two is K = 0.069 MJ/m³. K is less than semilocal functionals usually miss by in an insulator, so which direction is easier isn't settled.", "In meV per magnetic atom, the energy along b less that along [1 0 0.31] is made of −0.0023 from spin–orbit coupling in second variation and +0.0340 from the dipolar fields between the atoms (without a sample's shape). Half the change in each element's spin–orbit energy is Na +0.0001, Fe −0.0066, O +0.0038. That splits what two elements cause together equally between them, and would add up to the first part if second order were exact.", "Orbital moments are means over a site's atoms, projected on orthogonalised (Löwdin) atomic orbitals, in second variation, and positive where parallel to the atom's spin.", "The dipolar part is summed over the spin density of the run without spin–orbit coupling. It leaves out each atom's field on itself, taking an atom to be all the points that lie nearest to it. With touching spheres as the atoms, it would be +0.0365 meV per magnetic atom, in place of +0.0340.", "In its projected form, r²SCAN sees the spin density only along the direction that is being tested, so a tilt of the spins away from that direction has no exchange field. Symmetry lets the spins cant when they lie along some of these directions. The projected form leaves out the energy of that canting, which can exceed the whole anisotropy, and reverse its sign. Second variation in the multicollinear form, which includes canting but can also give an ion a false anisotropy, above all one of spin ½, would make the whole energy along b less that along [1 0 0.31] +0.0359 meV per magnetic atom, in place of +0.0317.", "The finest k-mesh has 144 points, with a smearing of 0.05 eV. The directions are compared by their free energies at that smearing. The PAW data and the cutoff, of 594 eV, are the defaults of the DFT code."]}, "run_times": {"this_property": ["r²SCAN single point (44 atoms, 18 k-points, spin-polarised): 97 s on 8 vCPUs (Intel Xeon).", "NumPy and SciPy, dipolar sum over the spin density: 80 s on 8 vCPUs (Intel Xeon).", "r²SCAN single point with force-theorem magnetic anisotropy, continued from the converged state, 3 runs (44 atoms, 18 k-points, spin-polarised): from 3.7 min to 17 min (144-point k-mesh for the non-self-consistent bands) on 8 vCPUs (Intel Xeon), summing to 37 min.", "Together these used 5.3 vCPU-hours."]}}